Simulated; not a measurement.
{"formula": "C20H16Cl4", "space_group": "P-1", "property": "band gap", "method": {"name": "HSE06, without phonons or spin–orbit coupling, but for the values that name the coupling", "program": "dft", "known_error": "In our tests on crystals of molecules or rare-gas atoms, HSE06's gap was 2 to 4.6 eV narrower than our G₀W₀'s and 3.8 narrower than one measured band gap, though 0.3 above one edge of absorption."}, "notes": ["Coordinates of k are in the reciprocal axes of the conventional cell."], "values": {"band_gap_eV": 4.72, "gap_type": "indirect, but nearly direct", "valence_top_at": "zone-boundary point k = (0.5, 0, 0)", "conduction_bottom_at": "zone-boundary point k = (0.5, 0.5, 0.5)", "least_direct_gap_eV": 4.74, "least_direct_gap_at": "zone-boundary point k = (0.5, 0, 0)", "band_gap_with_spin_orbit_eV": 4.72}, "structure": {"cell": {"a": 6.946, "b": 8.674, "c": 14.86, "alpha": 73.01, "beta": 77.62, "gamma": 70.17}, "sites": [["C", "2i", 0.0035, 0.0548, 0.253], ["C", "2i", 0.0651, 0.0593, 0.3452], ["C", "2i", 0.088, 0.7689, 0.8109], ["C", "2i", 0.0877, 0.6227, 0.7729], ["C", "2i", 0.1158, 0.8216, 0.6059], ["C", "2i", 0.1329, 0.4058, 0.2129], ["C", "2i", 0.1835, 0.5546, 0.3268], ["C", "2i", 0.196, 0.6439, 0.6707], ["C", "2i", 0.1937, 0.4074, 0.3038], ["C", "2i", 0.2428, 0.5458, 0.4124], ["C", "2i", 0.2632, 0.2509, 0.3665], ["C", "2i", 0.2797, 0.0964, 0.3346], ["C", "2i", 0.303, 0.2737, 0.1712], ["C", "2i", 0.3094, 0.3905, 0.4754], ["C", "2i", 0.3184, 0.2433, 0.4527], ["C", "2i", 0.3713, 0.9785, 0.8963], ["C", "2i", 0.3797, 0.2981, 0.0754], ["C", "2i", 0.3821, 0.1182, 0.2334], ["C", "2i", 0.4544, 0.8252, 0.9588], ["C", "2i", 0.4593, 0.0073, 0.8012], ["H", "2i", 0.0077, 0.7607, 0.8831], ["H", "2i", 0.0729, 0.8126, 0.5416], ["H", "2i", 0.0875, 0.9323, 0.3912], ["H", "2i", 0.1125, 0.013, 0.7257], ["H", "2i", 0.1225, 0.5283, 0.1636], ["H", "2i", 0.1338, 0.9792, 0.2133], ["H", "2i", 0.1295, 0.6757, 0.2777], ["H", "2i", 0.1822, 0.5064, 0.8147], ["H", "2i", 0.1849, 0.5485, 0.6394], ["H", "2i", 0.2493, 0.752, 0.8157], ["H", "2i", 0.2406, 0.8805, 0.583], ["H", "2i", 0.2387, 0.66, 0.4297], ["H", "2i", 0.3599, 0.6177, 0.6746], ["H", "2i", 0.3573, 0.3837, 0.5415], ["H", "2i", 0.3699, 0.122, 0.5021], ["H", "2i", 0.3779, -0.0132, 0.3789], ["Cl", "2i", 0.1673, 0.1314, 0.9359], ["Cl", "2i", 0.2644, 0.4795, 0.9965], ["Cl", "2i", 0.3574, 0.7891, 0.0768], ["Cl", "2i", 0.3734, 0.205, 0.7272]], "relaxed_in": "r²SCAN+rVV10", "starting_structure": "a measured one from the Crystallography Open Database"}, "ground_state": {"method": "r²SCAN+rVV10", "program": "dft", "energy_above_hull_meV_per_atom": 162, "band_gap_eV": 3.97, "magnetic_order": "none"}, "notes_on_the_results": {"notes": ["Spin–orbit coupling doesn't change the gap in r²SCAN on this structure, and so is taken not to change HSE06's."]}, "run_times": {"this_property": ["HSE06 single point with band energies (80 atoms, 8 k-points, bands at 5 k-points): 49 s on 32 vCPUs (Intel Xeon).", "r²SCAN single point, 2 runs (80 atoms): 11 s (18 k-points) and 11 s (48 k-points) on 16 vCPUs.", "r²SCAN single point with band energies, 2 runs (80 atoms, 18 k-points): 12 s (bands at 29 k-points) and 21 s (bands at 60 k-points) on 16 vCPUs (AMD EPYC).", "r²SCAN+SOC single point with band energies (80 atoms, 18 k-points, with a search for the band edges over many further k-points): 40 s on 16 vCPUs (Intel Xeon).", "Together these used 51 vCPU-minutes.", "Of these, the runs added for a study of the band edges with spin–orbit coupling (methods run: r²SCAN, r²SCAN+SOC) used 25 vCPU-minutes.", "A calculation may also rest on runs that weren't added for it."]}}